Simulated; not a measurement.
{"step": "SiI2CH3* → CH3* + SiI2*", "face": "C54-TiSi₂(111)", "about": "Part of a network of reactions for the thermal atomic layer deposition of TiSi2 on itself. The slab was cut from the crystal at rev-vdW-DF2's lattice (a = 4.805, b = 8.267, c = 8.541 Å), and is 6.9 Å thick, with its lowest 42% of atoms held and Si outermost. In rev-vdW-DF2 it had the lowest surface energy of 26 endings of 9 low-index faces that aren't polar, each in its smallest cell, at chemical potentials midway between those of the film's equilibria with its two neighbouring solids. In rev-vdW-DF2's tests of this slab with Cl, CO and an adatom, a finer k-mesh than the energies' moved an energy of adsorption by up to 0.01 eV (1.1%), a wider cell (where the site was the same) by 0.006 eV (0.5%), and more held layers by 0.04 eV (3.5%), where the percentages are of those energies' mean size. The film is taken to be this form of the crystal, though it may grow in another, or be amorphous.", "method": "Plane-wave PAW DFT in our DFT code. rev-vdW-DF2 made the structures and vibrations, from starts that learned potentials proposed, and r²SCAN+rVV10, optB88-vdW and RPBE are single points on those structures. optB88-vdW is close kin to rev-vdW-DF2, so their agreement shows little, and RPBE has no dispersion, so it binds large fragments too weakly. A star marks what is adsorbed. Each fragment is alone in its cell on a clean face, where a film that grows is crowded and rough. Energies are electronic, with no zero-point energy unless they say so. The slab is Ti24Si48, with its lowest 30 atoms held, in a cell of 1.36 nm² by 22.5 Å, with a dipole correction. Its k-mesh is 2×2 shifted for structures and 3×3 for energies, which are extrapolated from a Gaussian smearing of 0.2 eV. Each energy had a search for lower electronic states. rev-vdW-DF2's also tested for a magnet, and the other methods have spin only where it found one. Wavenumbers are with the slab held still, so by the reduced mass the stretch of a bond to one of its atoms is too low, by up to about half where that atom is much the lighter. Reactants and products are each at their lowest found, and apart, from runs that aren't among those timed here. Atoms count as bonded within 1.22 times the sum of their covalent radii plus 0.1 Å, and hollows of different stacking aren't told apart.", "search": "The learned potential PET-MAD began 18 scans and 40 guesses with the bonds half made, and refined the lowest, which it also tried at 24 other places. Another learned potential climbed from 32 copies of the lowest tops. DFT tried 2 of the lowest paths, and a lower one may exist. Moves between sites and conformers are taken to be faster than the step. One calculator jumped between all these structures, which is the likely cause of any warning on its trajectory's energy.", "known_errors": ["Against 15 barriers of small molecules on Ru, Rh, Ir and NiAl, derived from measurements (three are those of functionals that match molecular beams, one of them RPBE), the mean absolute error was 0.41 eV (46% of the mean size) in rev-vdW-DF2, 0.50 (55%) in r²SCAN+rVV10, 0.35 (39%) in optB88-vdW and 0.16 (18%) in RPBE. On average rev-vdW-DF2 put the 7 from the gas 0.56 eV (77%) too low, the 5 splittings on the surface 0.29 eV (31%) too low and the 3 recombinations 0.28 eV (22%) too high. In rev-vdW-DF2, 29 differences between them of over 0.2 eV (0.87 on average) were 58% off, and 86% had the right sign. So rev-vdW-DF2 missed our pass mark (0.2 eV and 25%, with differences under 50% off and 85% right in sign). RPBE met it. Trends between faces are barely tested. No measured case had a halogen, a precursor or a large ligand, or was on Mo or a silicide.", "A random 162 steps were searched again on PET-MAD alone, about three times as hard and from another seed. In rev-vdW-DF2 its top was over 0.1 eV lower (about 14% of a typical barrier) in 24, and that much higher in 11. Only 10 of the lower ones were converged saddles that lead to the products, and those were at most 0.5 eV lower.", "As a test of the program alone, VASP made r²SCAN+rVV10 single points on the same structures for 1099 steps of smaller fragments without spin. Its barriers differed from our DFT code's by a mean 0.004 eV (0.6% of their mean size), and by at most 0.03."], "outcome": "The top is a saddle that was converged on DFT's forces, with a negative curvature along its mode. DFT relaxations from its two sides gave the structures before and after it. Those could stop at 0.05 eV/Å, so either may be a shelf and no true minimum.", "top_above_the_reactants_eV": {"rev-vdW-DF2": 0.98, "r²SCAN+rVV10": 1.01, "optB88-vdW": 1.01, "RPBE": 0.95, "range": "0.06 eV, 6% of their mean size (0.03 eV without RPBE)"}, "reaction_energy_eV": {"rev-vdW-DF2": 0.32, "r²SCAN+rVV10": 0.3, "optB88-vdW": 0.37, "RPBE": 0.32, "range": "0.07 eV, 21% of their mean size (0.07 eV without RPBE)", "signs": "agree"}, "rates": {"about": "By transition-state theory, at kT/h over the highest in free energy of the top and the two sides, with no tunnelling, diffusion or count of equivalent paths. Where two fragments meet, a constant is per site, and is to be multiplied by both coverages. The adsorbate's atoms vibrate harmonically on a rigid slab, with imaginary modes and those under 50 cm⁻¹ raised to that, which understates the entropy of what is loosely bound.", "°C": [200, 300, 400], "forward": {"rev-vdW-DF2_zero_point_change_to_the_top_eV": -0.04, "rev-vdW-DF2_prefactor_over_the_top_at_300_°C_per_s": "3.5e+12", "log10_rate_constant_per_s": {"rev-vdW-DF2": [2.5, 4.3, 5.5], "r²SCAN+rVV10": [2.2, 4.0, 5.3], "optB88-vdW": [2.1, 4.0, 5.3], "RPBE": [2.8, 4.5, 5.8], "range": [0.7, 0.5, 0.5], "range_without_RPBE": [0.4, 0.3, 0.2]}}, "backward": {"rev-vdW-DF2_zero_point_change_to_the_top_eV": -0.02, "rev-vdW-DF2_prefactor_over_the_top_at_300_°C_per_s": "4.5e+12", "log10_rate_constant_per_s": {"rev-vdW-DF2": [5.8, 7.0, 7.9], "r²SCAN+rVV10": [5.2, 6.5, 7.5], "optB88-vdW": [6.0, 7.2, 8.0], "RPBE": [6.1, 7.2, 8.1], "range": [0.9, 0.7, 0.6], "range_without_RPBE": [0.8, 0.7, 0.5]}}}, "in_rev-vdW-DF2": {"apart": {"SiI2CH3*": "Si to 1 Si and 1 Ti; I to 1 Si", "CH3*": "C to 1 Si", "SiI2*": "Si to 2 Si and 1 Ti"}, "along_the_path": {"before": {"eV_against_the_top_on_the_structures_mesh": -0.89, "parting_C1–Si5_Å": 1.9, "bonded": "Si to 1 Si and 1 Ti; I to 1 Si"}, "top": {"eV_against_the_top_on_the_structures_mesh": 0.0, "parting_C1–Si5_Å": 2.3, "bonded": "C to 1 Si; Si to 2 Si and 1 Ti"}, "after": {"eV_against_the_top_on_the_structures_mesh": -0.63, "parting_C1–Si5_Å": 3.89, "bonded": "C to 1 Si; Si to 1 Si and 1 Ti"}}, "at_the_top": {"bonds_to_the_slab_Å": {"C1–Si(s)": [2.15], "Si5–Ti(s)": [2.5], "Si5–Si(s)": [2.57, 2.93]}, "own_bonds_Å": {"C1–H2": 1.1, "C1–H3": 1.1, "C1–H4": 1.11, "C1–Si5": 2.3, "Si5–I6": 2.54, "Si5–I7": 2.54}, "bader_charge_e": -0.61, "bader_charges_e": {"C1": -0.67, "H2": 0.05, "H3": 0.04, "H4": 0.05, "Si5": 0.78, "I6": -0.43, "I7": -0.44}, "work_function_eV": {"clean": 4.68, "with_it": 4.8}, "d_band_centre_of_the_bonded_atoms_when_clean_eV": 1.13, "largest_move_of_a_slab_atom_Å": 0.32, "wavenumbers_cm-1": "225i 19 29 34 56 62 106 135 212 247 302 332 372 621 693 1196 1363 1373 2894 2957 3025", "structure_Å": "C1 0.00 0.00 2.24; H2 -0.19 1.03 2.59; H3 1.07 -0.17 2.05; H4 -0.25 -0.64 3.11; Si5 -1.58 -1.49 1.48; I6 -0.86 -3.45 2.94; I7 -3.39 -0.37 2.86; Si(s) -0.45 0.41 0.18; Ti(s) -1.78 -1.53 -1.01; Si(s) -3.42 -3.21 -0.01"}}, "run_times": ["a search for a fragment's poses with the learned potential PET-MAD (79 atoms): 394 s on 16 vCPUs (AMD EPYC).", "a search for a step's saddles with the learned potential PET-MAD (79 atoms): 426 s on 16 vCPUs (AMD EPYC).", "rev-vdW-DF2 search for a saddle and its ends in our DFT code, with the learned potential PET-MAD choosing the steps (79 atoms): 740 s on 16 vCPUs (AMD EPYC).", "rev-vdW-DF2 relaxation of a slab in our DFT code (72 atoms): 25 s on 16 vCPUs (AMD EPYC).", "rev-vdW-DF2 single point on a slab in our DFT code, with a search for lower electronic states, 3 runs (72 to 79 atoms): 15 to 316 s each on 16 vCPUs (AMD EPYC).", "r²SCAN+rVV10 single point on a slab in our DFT code, with a search for lower electronic states, 2 runs (72 to 79 atoms): 68 to 126 s each on 16 vCPUs (AMD EPYC).", "optB88-vdW single point on a slab in our DFT code, with a search for lower electronic states, 2 runs (72 to 79 atoms): 23 to 61 s each on 16 vCPUs (AMD EPYC).", "RPBE single point on a slab in our DFT code, with a search for lower electronic states, 2 runs (72 to 79 atoms): 31 to 45 s each on 16 vCPUs (AMD EPYC).", "searches for saddles and their ends with a learned potential, and not DFT (79 atoms): 28 s on one shared H100.", "rev-vdW-DF2 force constants of an adsorbate by finite differences in our DFT code, 2 runs (79 atoms): 267 to 561 s each on 16 vCPUs (AMD EPYC)."]}